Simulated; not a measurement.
{"formula": "Ca2TaVO6", "space_group": "P-1", "property": "relaxed structure and formation energy", "method": {"name": "r²SCAN+U (U = 1 eV on V)", "program": "dft", "known_error": "On oxides and halides with a U in our tests, it missed measured formation enthalpies by 0.03 eV per atom and volumes by 1% on average. Its competing phases and elements may have used any of our builds. Put on one zero, their energies agreed within 0.13 meV per atom in nine of ten, but about one magnetic run in fifty ended in another state."}, "notes": ["A learned potential took the relaxation's first steps, and DFT finished it. No distortion of lower symmetry was looked for, except any that an order of spins or orbitals brings, so the crystal may be unstable against one.", "The values with spin–orbit coupling rest on a further run, with no atom moved and the spins started along c. All the others leave it out.", "The hull is built from a list of measured and predicted phases of these elements, in the same method. Most of those were relaxed by a learned potential and then loosely by DFT, which in a few left the potential's cell as it was.", "The energies of the metals with a U, and of O₂, F₂ and Cl₂, each have a shift that is fitted to measured formation enthalpies.", "A label such as Ca1 counts that element's sites, in the structure's order.", "The formation energy is relative to fcc Ca, bcc Ta, V's fitted energy and O₂'s fitted energy.", "Its gap is called direct or indirect in the zone of the magnetic cell, which is twice as large as the crystal's primitive cell and folds its bands.", "In our tests on oxides, the gap in r²SCAN with a U missed measured ones by 0.5 eV on average, and was about as often too wide as too narrow.", "r²SCAN+U can choose the wrong magnetic order, or give one to a crystal that really has none.", "With a U, an order of the d orbitals can distort a crystal far more than it really does."], "caution": "Some of these results are doubtful; see the notes after them.", "values": {"formation_energy_eV_per_atom": -3.227, "energy_above_hull_meV_per_atom": 14, "band_gap_eV": 1.35, "gap_is_direct": false, "least_direct_gap_eV": 1.36, "density_g_per_cm3": 5.79, "volume_Å3_per_atom": 11.7, "magnetic_order": "antiferromagnetic", "kind_of_order_is_decided_in_this_method": true, "net_moment_μB_per_formula_unit": 0.0, "formation_energy_with_spin_orbit_eV_per_atom": -3.226, "band_gap_with_spin_orbit_eV": 1.34, "dimensions_of_bonding": 3, "is_polar": false, "nearest_neighbours_Å": {"Ta–O": 1.96, "V–O": 1.98, "Ca–O": 2.34}, "neighbours": {"Ca1": "8 O at 2.34 to 2.73 Å [2 more O at 3.14 to 3.23 Å]", "Ca2": "8 O at 2.34 to 2.69 Å [1 more O at 3.19 Å]", "Ta1 and Ta2": "6 O at 1.96 to 1.99 Å [TaO₆ octahedron]", "V1 and V2": "6 O at 1.98 to 2.07 Å [VO₆ octahedron]", "O1": "2 Ta at 1.99 Å (149° apart) and 2 Ca at 2.34 and 2.48 Å", "O2, O3, O4 and O5": "1 Ta at 1.96 to 1.98 Å, 1 V at 2.04 to 2.07 Å (Ta–O–V 150 to 152°) and 3 Ca at 2.34 to 2.73 Å", "O6": "2 V at 1.98 Å (153° apart) and 2 Ca at 2.34 and 2.38 Å"}, "shortest_distances_of_other_pairs_Å": {"Ca–V": 3.12, "Ca–Ta": 3.21, "Ca–Ca": 3.74, "Ta–Ta": 3.85, "V–V": 3.85, "Ta–V": 3.89}, "lowest_mixture_of_other_formulas": [{"formula": "Ca4Ta2O9", "space_group": "P2_1/c", "share_of_atoms": 0.375, "formation_energy_eV_per_atom": -3.431, "structure_is_from": "the Materials Project"}, {"formula": "CaV2O4", "space_group": "P2_1/c", "share_of_atoms": 0.35, "formation_energy_eV_per_atom": -2.81, "structure_is_from": "the Materials Project"}, {"formula": "Ca2Ta2O7", "space_group": "P2_1", "share_of_atoms": 0.275, "formation_energy_eV_per_atom": -3.422, "structure_is_by_analogy": true}], "energy_above_that_mixture_meV_per_atom": -16}, "structure": {"cell": {"a": 5.434, "b": 5.595, "c": 7.693, "alpha": 90.08, "beta": 90.12, "gamma": 90.15}, "sites": [["Ca", "2i", 0.0089, 0.5409, 0.2499], ["Ca", "2i", 0.4867, 0.0611, 0.2505], ["Ta", "1a", 0, 0, 0], ["Ta", "1b", 0, 0, 0.5], ["V", "1e", 0.5, 0.5, 0], ["V", "1h", 0.5, 0.5, 0.5], ["O", "2i", 0.0928, 0.0279, 0.7502], ["O", "2i", 0.1965, 0.2865, 0.0489], ["O", "2i", 0.1995, 0.2899, 0.4537], ["O", "2i", 0.289, 0.802, 0.4545], ["O", "2i", 0.2917, 0.7982, 0.0446], ["O", "2i", 0.4172, 0.5239, 0.75]], "relaxed_in": "r²SCAN+U (U = 1 eV on V)", "before_relaxation": {"source": "a calculated one from the Materials Project", "space_group": "P2_1/m", "cell": {"a": 5.493, "b": 7.753, "c": 5.676, "beta": 90.13}, "sites": [["Ca", "2e", 0.0131, 0.25, 0.5435], ["Ca", "2e", 0.4862, 0.25, 0.0623], ["Ta", "2a", 0, 0, 0], ["V", "2d", 0.5, 0, 0.5], ["O", "2e", 0.5786, 0.25, 0.4795], ["O", "2e", 0.9061, 0.25, 0.9716], ["O", "4f", 0.1963, 0.0479, 0.2871], ["O", "4f", 0.2898, 0.0453, 0.8018]]}}, "notes_on_the_results": {"notes": ["The crystal's structure is within 0.1 Å of space group P2_1/m.", "The crystal's relaxation began in space group P2_1/m with 20 atoms in the primitive cell, and didn't keep that symmetry.", "Through its 8 O, Ca1 shares faces with 2 Ta, edges with 4 Ca and 4 V, and corners with 6 Ca and 2 Ta. Through its 8 O, Ca2 shares faces with 2 V, edges with 4 Ca and 4 Ta, and corners with 6 Ca and 2 V. Through its 6 O, each Ta shares faces with 2 Ca, edges with 4 Ca, and corners with 2 Ca, 2 Ta (Ta–O–Ta 149°) and 4 V. Through its 6 O, each V shares faces with 2 Ca, edges with 4 Ca, and corners with 2 Ca, 4 Ta and 2 V (V–O–V 153°).", "The crystal lies 14 meV per atom above another structure of this formula, one from Alexandria in space group P2_1/c. That structure has a formation energy of −3.241 eV per atom and 11.7 Å³ per atom, and is listed with 20 atoms in its primitive cell. On its own mesh of k-points, that structure's gap is 1.2 eV in r²SCAN+U (a full calculation may find another magnetic order, and a gap that differs by about 1 eV).", "Occupations of the d shells' natural orbitals, out of 1 for each spin, with U = 1 eV on V: V1, majority 0.98, 0.94, 0.29, 0.21, 0.20 and minority 0.23, 0.19, 0.11, 0.09, 0.07; V2, majority 0.98, 0.95, 0.28, 0.21, 0.20 and minority 0.22, 0.19, 0.11, 0.08, 0.07.", "The electrons with a U may settle in several states, and this is the lowest that a search found in this cell. The orbitals with a U have less symmetry than the starting structure, and the atoms were free to follow."]}, "run_times": {"relaxation_and_ground_state": ["r²SCAN+U single point (20 atoms, 36 k-points, spin-polarised): 8 s on 16 vCPUs (AMD EPYC).", "r²SCAN+U search for the lowest filling of the orbitals, 3 runs (spin-polarised, light settings): from 76 s (40 atoms, 6 k-points) to 5.9 min (20 atoms, 12 k-points) on 4 vCPUs (Intel Xeon 6975P-C), summing to 8.6 min.", "r²SCAN+U single point, 14 runs: from 10 s (20 atoms, 24 k-points, light settings) to 93 s (40 atoms, 12 k-points, spin-polarised, light settings) on 4 vCPUs, summing to 11 min.", "r²SCAN+U single point, 7 runs (spin-polarised, light settings): from 10 s (40 atoms, 12 k-points) to 30 s (40 atoms, 16 k-points) on 16 vCPUs, summing to 2.3 min.", "r²SCAN+U relaxation, 2 runs (20 atoms, 36 k-points, spin-polarised): 60 s (3 steps) and 2.1 min (9 steps) on 4 vCPUs.", "r²SCAN+U relaxation (20 atoms, 36 k-points, spin-polarised, 2 steps): 4 s on one H100 GPU.", "r²SCAN+U relaxation, 2 runs (spin-polarised): 57 s (20 atoms, 168 k-points, 2 steps) and 2.6 min (40 atoms, 84 k-points, 5 steps) on 16 vCPUs (AMD EPYC).", "r²SCAN+U single point with band energies (40 atoms, 84 k-points, bands at 107 k-points, spin-polarised): 7 s on one H100 GPU.", "r²SCAN+U single point with band energies (40 atoms, 84 k-points, bands at 51 k-points, spin-polarised): 98 s on 16 vCPUs (AMD EPYC).", "r²SCAN+U single point with band energies (40 atoms, 12 k-points, bands at 10 k-points, spin-polarised): 46 s on 4 vCPUs (AMD EPYC 9R45).", "r²SCAN+U+SOC single point with band energies (40 atoms, 12 k-points, bands at 10 k-points): 66 s on 16 vCPUs (Intel Xeon 6975P-C).", "Together these used 3.9 vCPU-hours and 10 s of an H100."]}}